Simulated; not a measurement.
{"formula": "La2ZnTiO6", "space_group": "P2_1/c", "property": "relaxed structure and formation energy", "method": {"name": "r²SCAN", "program": "dft", "known_error": "On oxides and halides in our tests, it missed measured formation enthalpies by 0.07 eV per atom and volumes by 1% on average. Its competing phases and elements may have used any of our builds. Put on one zero, their energies agreed within 0.13 meV per atom in nine of ten, but about one magnetic run in fifty ended in another state."}, "notes": ["A learned potential took the relaxation's first steps, and DFT finished it. No distortion of lower symmetry was looked for, except any that an order of spins or orbitals brings, so the crystal may be unstable against one.", "The hull is built from a list of measured and predicted phases of these elements, in the same method. Most of those were relaxed by a learned potential and then loosely by DFT, which in a few left the potential's cell as it was.", "In our tests the cohesive energies of 22 transition metals missed by 0.4 eV per atom on average, and a compound carries its elements' errors in proportion.", "A label such as O1 counts that element's sites, in the structure's order.", "In a wide-gap oxide of Ti, V, Nb, Ta, Mo or W, the gap in r²SCAN is typically 0 to 15% below the measured edge of absorption, by our tests."], "values": {"formation_energy_eV_per_atom": -3.272, "energy_above_hull_meV_per_atom": 0, "cohesive_energy_eV_per_atom": 6.38, "band_gap_eV": 3.36, "gap_is_direct": false, "least_direct_gap_eV": 3.4, "density_g_per_cm3": 6.54, "volume_Å3_per_atom": 12.36, "magnetic_order": "none", "dimensions_of_bonding": 3, "is_polar": false, "nearest_neighbours_Å": {"Ti–O": 1.96, "Zn–O": 2.09, "La–O": 2.4}, "neighbours": {"La": "8 O at 2.40 to 2.80 Å [2 more O at 3.19 to 3.21 Å]", "Zn": "6 O (2 at 2.09 and 4 at 2.10 Å) [ZnO₆ octahedron]", "Ti": "6 O (4 at 1.96 and 2 at 1.97 Å) [TiO₆ octahedron]", "O1": "1 Ti at 1.96 Å, 1 Zn at 2.09 Å (Ti–O–Zn 153°) and 2 La at 2.40 and 2.53 Å", "O2": "1 Ti at 1.96 Å, 1 Zn at 2.10 Å (Ti–O–Zn 154°) and 3 La (1 at 2.43, 1 at 2.67 and 1 at 2.79 Å)", "O3": "1 Ti at 1.97 Å, 1 Zn at 2.10 Å (Ti–O–Zn 153°) and 3 La (1 at 2.43, 1 at 2.66 and 1 at 2.80 Å)"}, "shortest_distances_of_other_pairs_Å": {"La–Zn": 3.26, "La–Ti": 3.26, "La–La": 3.9, "Zn–Ti": 3.94}, "lowest_mixture_of_other_formulas": [{"formula": "La2TiO5", "space_group": "Pnma", "share_of_atoms": 0.8, "formation_energy_eV_per_atom": -3.678, "structure_is_from": "the Materials Project"}, {"formula": "ZnO", "space_group": "P6_3mc", "share_of_atoms": 0.2, "formation_energy_eV_per_atom": -1.636, "structure_is_from": "the Materials Project"}], "energy_above_that_mixture_meV_per_atom": -2}, "measured": ["Measured at an unlisted temperature: a = 5.581 Å, b = 5.596 Å, c = 9.666 Å and β = 125.23° (Ubic et al., Acta Crystallographica B, 2006; COD 2100561). The relaxed volume is 0.3% larger. In the measured cell, the relaxed fractional coordinates put every atom within 0.04 Å of its measured place.", "Measured: band gap 3.9 eV (powder, diffuse reflectance).", "Measured: volume 12.33 Å³/atom (diffraction)."], "structure": {"cell": {"a": 5.568, "b": 5.629, "c": 9.651, "beta": 125.17}, "sites": [["La", "4e", 0.2572, 0.0387, 0.7492], ["Zn", "2a", 0, 0, 0], ["Ti", "2d", 0.5, 0, 0.5], ["O", "4e", 0.1773, 0.0205, 0.2588], ["O", "4e", 0.2628, 0.7023, 0.0421], ["O", "4e", 0.3433, 0.2192, 0.0446]], "relaxed_in": "r²SCAN", "before_relaxation": {"source": "a measured one from the Crystallography Open Database", "space_group": "P2_1/c", "cell": {"a": 5.581, "b": 5.596, "c": 9.666, "beta": 125.23}, "sites": [["La", "4e", 0.2567, 0.0331, 0.75], ["Zn", "2a", 0, 0, 0], ["Ti", "2d", 0.5, 0, 0.5], ["O", "4e", 0.1809, 0.0163, 0.2585], ["O", "4e", 0.2629, 0.7059, 0.0395], ["O", "4e", 0.3378, 0.2211, 0.0407]]}}, "notes_on_the_results": {"notes": ["Through its 8 O, La shares faces with 1 Zn and 1 Ti, edges with 4 La, 2 Zn and 2 Ti, and corners with 6 La, 1 Zn and 1 Ti. Through its 6 O, Zn shares faces with 2 La, edges with 4 La, and corners with 2 La and 6 Ti. Through its 6 O, Ti shares faces with 2 La, edges with 4 La, and corners with 2 La and 6 Zn.", "The formation energy is relative to double hcp La, hcp Zn, ω-Ti (lower in r²SCAN than its usual form) and O₂ molecules.", "Another structure of this formula, one from the Materials Project in space group R-3, lies 10 meV per atom above the crystal.", "The relaxed crystal is itself among the listed phases, one from the Materials Project, and the Materials Project or the COD lists a sample in its space group.", "No moments survive from a start with parallel spins.", "The band gap is indirect, from the zone-boundary point k = (0.5, 0, 0) to Γ. The least direct gap lies at the zone-boundary point k = (0.5, 0, 0). Here k is in the reciprocal axes of the conventional cell."]}, "run_times": {"relaxation_and_ground_state": ["r²SCAN single point, 2 runs (20 atoms): 14 s (36 k-points, spin-polarised) and 16 s (150 k-points) on 4 vCPUs.", "r²SCAN relaxation (20 atoms, 36 k-points, 5 steps): 15 s on 4 vCPUs (Intel Xeon 6975P-C).", "r²SCAN single point with band energies (20 atoms, 36 k-points, bands at 92 k-points): 8 s on 16 vCPUs (AMD EPYC).", "r²SCAN single point with band energies (20 atoms, 36 k-points, bands at 31 k-points): 16 s on 4 vCPUs (Intel Xeon 6975P-C).", "Together these used 6.2 vCPU-minutes."]}}